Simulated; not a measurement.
{"formula": "Y4Al2S", "space_group": "C2/m", "property": "magnetic moments under pressure", "method": {"name": "r²SCAN, from cells of slightly less and more volume with the shape and atoms relaxed, at 0 K", "program": "dft", "known_error": "In our tests of r²SCAN on three strongly magnetic metals, the net moment's fall with pressure was within 12% of the measured one in two of them, but three times too small in YFe₂, and in 29 crystals whose d ln m/d ln V was 1 or more, another meta-GGA found no magnetic order in half, and typically differed by a factor of two in the rest."}, "caution": "The crystal's structure or ground state is in some doubt; see the notes after the results.", "values": {"log_moment_slope_with_log_volume": 0.76, "hydrostatic_bulk_modulus_GPa": 64.7}, "structure": {"cell": {"a": 12.761, "b": 3.927, "c": 8.752, "beta": 125.4}, "sites": [["Y", "4i", 0.0967, 0, 0.3737], ["Y", "4i", 0.331, 0, 0.9221], ["Al", "4i", 0.3874, 0, 0.3302], ["S", "2a", 0, 0, 0]], "relaxed_in": "r²SCAN", "starting_structure": "a calculated one from the Alexandria database"}, "ground_state": {"method": "r²SCAN", "program": "dft", "energy_above_hull_meV_per_atom": 24, "magnetic_order": "antiferromagnetic"}, "notes_on_the_results": {"notes": ["With 2% less and more volume (steps of 0.02 in ln V), and the shape and atoms relaxed, in the same magnetic order, the pressure changes by +1.34 and −1.25 GPa, which is a bulk modulus of 64.7 GPa. Each 1% of volume changes a by 0.57%, b by 0.23% and c by 0.36%, and the angles too.", "The integral of the spin density's size, which is 0.24 μB per atom, changes by −1.55% when squeezed and by +1.49% when stretched, so d ln m/d ln V is 0.76.", "The remaining notes are on the crystal's structure and ground state.", "Only some starts reach its moments, and DFT often gives such a metal moments that the real one lacks, so this one's may not be real."]}, "run_times": {"this_property": ["r²SCAN relaxation in a fixed cell, 9 runs (14 atoms, 270 k-points, spin-polarised): from 35 s (3 steps) to 89 s (4 steps) on 16 vCPUs (AMD EPYC), summing to 8.8 min."]}}